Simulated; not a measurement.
{"formula": "SrIrSi3", "space_group": "I4mm", "property": "plasma frequency and Fermi velocity", "method": {"name": "r²SCAN", "program": "The DFT code and BoltzTraP2 26.3.1", "known_error": "In our tests on 28 metals, its plasma frequencies missed the measured ones by 13% in the median and were mostly too high, most of all in the magnets Fe and FeSn, at 1.7 and 2.6 times the measured."}, "notes": ["BoltzTraP2 interpolated the bands from 210 irreducible k-points. The sums over the Fermi surface are at 300 K, without spin–orbit coupling. The plasma frequency is Drude's, unscreened. All electrons are taken to have one mean free path λ, which isn't calculated. Correlations that make electrons heavier are left out."], "structure": {"cell": {"a": 4.285, "c": 9.929}, "sites": [["Sr", "2a", 0, 0, 0], ["Ir", "2a", 0, 0, 0.3511], ["Si", "2a", 0, 0, 0.5924], ["Si", "4b", 0, 0.5, 0.2435]], "relaxed_in": "r²SCAN", "starting_structure": "a calculated one, made by putting other elements into a structure from the Materials Project or the Crystallography Open Database and relaxing it with the learned potential PET-OMat"}, "values": {"plasma_frequency_eV": 4.3, "rms_fermi_velocity_1e5_m_per_s": 6.04, "resistivity_times_mean_free_path_1e-16_ohm_m2": 17.1, "lowest_plasma_frequency_eV": 4.03, "highest_plasma_frequency_eV": 4.79, "resistivity_times_mean_free_path_along_best_axis_1e-16_ohm_m2": 13.7, "resistivity_times_mean_free_path_along_worst_axis_1e-16_ohm_m2": 19.6}, "ground_state": {"method": "r²SCAN", "program": "dft", "energy_above_hull_meV_per_atom": 0, "magnetic_order": "none"}, "notes_on_the_results": {"notes": ["The plasma frequency is 4.03 eV in the ab plane and 4.79 along c, with a root mean square of 4.30. On their own k-mesh, these sums have 0.35 states per eV and atom at the Fermi level.", "The resistivity times λ is 19.6 × 10⁻¹⁶ Ω m² in the ab plane and 13.7 along c, with a harmonic mean of 17.1."]}, "run_times": {"this_property": ["r²SCAN single point with band energies, 3 runs (5 atoms, 512 k-points): from 14 s (bands at 89 k-points) to 32 s (bands at 320 k-points) on 4 vCPUs (AMD EPYC), summing to 66 s.", "BoltzTraP2, band interpolation and Boltzmann transport, 2 runs (5 atoms, 4 bands): 9 s (89 irreducible k-points) and 11 s (210 irreducible k-points) on 4 vCPUs (AMD EPYC).", "Together these used 5.7 vCPU-minutes."]}}